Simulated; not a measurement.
{"formula": "YAuGa", "space_group": "P6_3/mmc", "property": "plasma frequency and Fermi velocity", "method": {"name": "r²SCAN", "program": "The DFT code and BoltzTraP2 26.3.1", "known_error": "In our tests on 28 metals, its plasma frequencies missed the measured ones by 13% in the median and were mostly too high, most of all in the magnets Fe and FeSn, at 1.7 and 2.6 times the measured."}, "notes": ["BoltzTraP2 interpolated the bands from 2254 irreducible k-points. The sums over the Fermi surface are at 300 K, without spin–orbit coupling. The plasma frequency is Drude's, unscreened. All electrons are taken to have one mean free path λ, which isn't calculated. Correlations that make electrons heavier are left out."], "caution": "The crystal's structure or ground state is in some doubt; see the notes after the results.", "structure": {"cell": {"a": 4.486, "c": 7.164}, "sites": [["Y", "2a", 0, 0, 0], ["Au", "2c", "1/3", "2/3", 0.25], ["Ga", "2d", "1/3", "2/3", 0.75]], "relaxed_in": "r²SCAN", "starting_structure": "a calculated one from the Alexandria database"}, "values": {"plasma_frequency_eV": 5.36, "rms_fermi_velocity_1e5_m_per_s": 7.46, "resistivity_times_mean_free_path_1e-16_ohm_m2": 13.3, "lowest_plasma_frequency_eV": 4.4, "highest_plasma_frequency_eV": 6.88, "resistivity_times_mean_free_path_along_best_axis_1e-16_ohm_m2": 7.97, "resistivity_times_mean_free_path_along_worst_axis_1e-16_ohm_m2": 20.1}, "ground_state": {"method": "r²SCAN", "program": "dft", "energy_above_hull_meV_per_atom": 36, "magnetic_order": "none"}, "notes_on_the_results": {"notes": ["The plasma frequency is 4.40 eV in the ab plane and 6.88 along c, with a root mean square of 5.36. On their own k-mesh, these sums have 0.41 states per eV and atom at the Fermi level.", "The resistivity times λ is 20.1 × 10⁻¹⁶ Ω m² in the ab plane and 7.97 along c, with a harmonic mean of 13.3.", "The remaining notes are on the crystal's structure and ground state.", "The crystal lies 36 meV per atom above another structure of this formula, one built by analogy with a form of CeAgGa, in space group Imm2."]}, "run_times": {"this_property": ["r²SCAN single point with band energies, 2 runs (6 atoms, 486 k-points): 10 s (bands at 64 k-points) and 12 s (bands at 135 k-points) on 4 vCPUs (AMD EPYC).", "r²SCAN single point with band energies, 8 runs (6 atoms, 486 k-points): from 5 s (bands at 320 k-points) to 12 s (bands at 1,127 k-points) on 16 vCPUs (AMD EPYC), summing to 71 s.", "BoltzTraP2, band interpolation and Boltzmann transport, 5 runs (6 atoms, 6 bands): from 11 s (64 irreducible k-points) to 61 s (2,254 irreducible k-points) on 4 vCPUs (AMD EPYC), summing to 1.9 min.", "Together these used 28 vCPU-minutes."]}}